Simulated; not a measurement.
{"material": "amorphous Sb₁₆Te₅₇S₂₇", "nominal_atomic_percent": {"S": 27.0, "Sb": 16.0, "Te": 57.0}, "how_its_cells_were_made": "A learned potential (a NEP) cooled 6 melts of about 100 atoms (starting temperature 1200 K) at 0.7 K/ps, under 0.3 GPa, and another, PET-MAD, annealed them. VASP, in r²SCAN+rVV10 without spin, then relaxed each glass's atoms and volume at 0 K. The melts were cooled under a load, which was chosen to bring six trial glasses near their measured densities. So fast a quench leaves more disorder than a real glass has, and the composition may really crystallise or unmix.", "cell": "Number 6 of 6. One cell's values scatter about the glass's.", "atoms_in_the_cell": {"S": 27, "Sb": 16, "Te": 57}, "structure": {"method": "A learned potential's quench, last relaxed in r²SCAN+rVV10 by our DFT code.", "cubic_cell_side_angstrom": 14.821, "positions_angstrom": {"S": [[9.76, 9.93, 10.37], [3.85, 6.11, 8.4], [4.85, 0.72, 14.64], [12.68, 14.42, 12.42], [2.26, 10.97, 5.01], [4.46, 8.99, 6.84], [11.94, 8.41, 5.38], [12.32, 12.38, 9.24], [13.14, 10.4, 12.11], [12.41, 11.69, 2.75], [4.29, 3.71, 1.74], [13.76, 4.13, 14.36], [1.02, 2.66, 2.0], [6.84, 2.45, 4.27], [6.47, 12.98, 12.34], [5.48, 3.72, 10.75], [12.17, 2.44, 2.39], [7.14, 13.8, 4.48], [2.81, 3.83, 13.39], [10.29, 6.61, 8.92], [0.7, 7.88, 6.31], [8.52, 7.52, 12.11], [7.66, 3.21, 0.9], [12.97, 8.72, 8.9], [3.18, 13.08, 12.38], [13.84, 11.19, 6.36], [7.21, 4.46, 7.6]], "Sb": [[3.11, 4.33, 11.01], [14.31, 1.84, 0.24], [10.79, 7.77, 11.09], [11.22, 11.8, 11.35], [4.38, 11.27, 13.54], [7.11, 0.66, 2.56], [14.15, 9.3, 4.79], [4.71, 10.48, 4.89], [5.26, 3.2, 14.34], [2.09, 9.74, 7.15], [14.18, 2.87, 3.86], [4.9, 0.05, 12.27], [14.32, 10.49, 9.92], [6.5, 4.32, 2.73], [11.74, 10.09, 7.22], [6.17, 5.7, 9.4]], "Te": [[1.74, 0.21, 5.84], [7.59, 12.15, 9.26], [8.83, 1.24, 10.01], [3.38, 12.68, 2.0], [8.25, 1.51, 12.81], [7.96, 8.85, 4.02], [6.93, 12.0, 2.17], [8.74, 1.28, 6.95], [1.83, 9.96, 13.57], [5.26, 9.7, 11.31], [14.51, 14.05, 4.11], [4.9, 8.37, 2.86], [4.13, 0.48, 2.9], [0.1, 3.85, 8.0], [9.86, 5.21, 4.04], [9.37, 4.17, 9.67], [11.18, 7.84, 0.84], [7.92, 11.16, 6.68], [12.8, 0.29, 9.78], [0.59, 5.49, 0.86], [4.09, 12.57, 8.55], [7.7, 6.76, 6.0], [4.83, 14.09, 5.32], [2.18, 7.83, 2.55], [11.19, 4.51, 1.56], [13.1, 5.44, 6.59], [11.27, 4.11, 11.74], [14.18, 7.6, 14.27], [12.89, 0.51, 6.89], [8.37, 5.56, 13.54], [2.24, 1.81, 9.87], [11.09, 3.51, 5.85], [0.13, 13.63, 12.7], [4.27, 7.29, 12.24], [14.53, 6.47, 11.72], [1.33, 10.25, 1.42], [6.34, 14.59, 8.75], [7.47, 10.24, 14.79], [10.32, 14.53, 2.93], [14.2, 5.69, 3.61], [3.9, 2.21, 7.64], [12.73, 12.26, 0.52], [1.55, 13.51, 8.17], [10.5, 14.07, 6.4], [8.66, 7.26, 1.76], [5.88, 6.57, 14.36], [8.54, 13.74, 13.64], [1.44, 1.32, 12.99], [9.7, 11.81, 2.98], [1.37, 8.22, 10.52], [2.43, 3.72, 5.82], [13.56, 2.97, 10.6], [10.18, 10.44, 14.51], [8.76, 8.55, 7.93], [11.14, 14.64, 0.2], [3.96, 6.05, 6.01], [0.84, 13.69, 1.53]]}}, "density": {"method": "The volume that VASP's r²SCAN+rVV10 gave after the learned potential's quench.", "known_error": "It was about 4% under the measured density in 32 chalcogenide glasses and films.", "g_per_cm3": 5.15}, "thermal_conductivity": {"method": "Calculated by the harmonic theory of Allen and Feldman, in r²SCAN+rVV10 without spin, by our plane-wave PAW DFT code. That relaxed the cell's atoms again at its volume, to 0.003 eV/Å, and found its force constants by perturbation theory, at 300 eV and Γ. They were interpolated to 4×4×4 wavevectors. The long-ranged forces of the Born charges are left out in this cell, where the filled and empty levels at that k-point, which may be a defect's, lie within 0.5 eV, and the levels there are smeared by 0.05 eV. A mode's diffusivity sums its couplings to the others by the heat flux, and we gave that sum's delta function a Gaussian's standard deviation of 0.32 meV, which is four spacings of the lower half of the modes. The modes have Bose–Einstein statistics, and the structure is frozen at every temperature. Anharmonicity, the long free paths of sound waves, any electrons' heat and a film's interfaces are left out.", "known_error": "It usually reads low, and it failed its check on changes. For about 35 chalcogenide glasses and films at room temperature, it gave a median of about 0.75 of the measured value, and 0.6 to 1.15 for eight in ten. Most bulk selenides read about 0.7, as did Ge₂Sb₂Te₅, the best-measured film, while one laboratory's films and two Te-rich glasses mostly read high. It followed the changes among bulk Ge–Ga–Se glasses, but among like tellurides it did worse than assuming none. Other temperatures are unchecked, and many such glasses soften or crystallise below 600 K.", "cautions": ["Some of these results are doubtful; see the notes after them."], "at_300_k_w_per_m_k": 0.143, "along_x_y_and_z_at_300_k_w_per_m_k": [0.146, 0.148, 0.134], "by_temperature_w_per_m_k": {"100 K": 0.133, "150 K": 0.138, "200 K": 0.141, "250 K": 0.142, "300 K": 0.143, "400 K": 0.143, "500 K": 0.144, "600 K": 0.144}, "notes_on_the_results": {"cautions": ["In this cell, some interpolated modes away from Γ are imaginary, and are left out."]}}, "run_times": ["r²SCAN+rVV10 relaxation, perturbation theory and Allen–Feldman sums in our DFT code (100 atoms): 974 s on 16 vCPUs (AMD EPYC)."]}